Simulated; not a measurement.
{"fragment": "Br", "formula": "Br", "covered_by": "Al(CH3)*, 8 in the cell, or 5.7 a nm²", "face": "Al₃Ti(110)", "about": "Part of a network of reactions for the thermal atomic layer deposition of Al3Ti on itself. The slab was cut from the crystal at rev-vdW-DF2's lattice (a = 3.833, c = 8.610 Å), and is 8.1 Å thick, with its lowest 57% of atoms held and Al outermost. In rev-vdW-DF2 it had the lowest surface energy of 23 endings of 9 low-index faces that aren't polar, each in its smallest cell, at chemical potentials midway between those of the film's equilibria with its two neighbouring solids. In rev-vdW-DF2's tests of this slab with Cl, CO and an adatom, a finer k-mesh than the energies' moved an energy of adsorption by up to 0.03 eV (1.9%), a wider cell (where the site was the same) by 0.007 eV (0.5%), and more held layers by 0.07 eV (4.5%), where the percentages are of those energies' mean size.", "method": "Plane-wave PAW DFT in our DFT code. rev-vdW-DF2 made the structures and vibrations, from starts that learned potentials proposed, and r²SCAN+rVV10, optB88-vdW and RPBE are single points on those structures. optB88-vdW is close kin to rev-vdW-DF2, so their agreement shows little. RPBE has no dispersion, so it binds large fragments too weakly, to the slab and to each other. A star marks what is adsorbed. Energies are electronic, with no zero-point energy unless they say so. PET-MAD ran with D3 dispersion. The slab is Al66Ti18, with its lowest 48 atoms held, in a cell of 1.40 nm² by 25 Å, with a dipole correction. Its k-mesh is 2×2 shifted for structures and 3×3 shifted for energies, which are extrapolated from a Gaussian smearing of 0.2 eV. Each energy had a search for lower electronic states. rev-vdW-DF2's also tested for a magnet, and the other methods have spin only where it found one. In a bond or a structure the slab's atoms are marked (s) and the layer's (l), and z is from the slab's highest atom under the layer alone. Atoms count as bonded within 1.22 times the sum of their covalent radii plus 0.1 Å, and hollows of different stacking aren't told apart. Wavenumbers are with the slab held still, so by the reduced mass the stretch of a bond to one of its atoms is too low, by up to about half where that atom is much the lighter. The layer is held still too, so the stretch of a heavy atom's bond to one of its light atoms can be several times too low. The layer's copies are spectators, and whatever the equation names is added to them. Every structure has that same count, which stay whole on the slab but are arranged anew, and its energy is taken against the layer alone, as its own search arranged it, which needn't be the lowest way. What is added can squeeze the spectators into the rest of a small cell, which can cost more than on a wide face at this coverage. Only a metal atom that is added, bare or in a complex, may bond to spectators, and not if one of its ligands is their like. Any other bond to one counts as another species, and so as another step. Whether such a layer would form, or last at a process's temperature, isn't tested here.", "the_layer_alone_in_rev-vdW-DF2": {"copies_by_their_bonds": {"Al to 5 Al": 3, "Al to 4 Al and 1 Ti": 2, "Al to 2 Al": 2, "Al to 3 Al and 1 Ti": 1}, "contacts_of_bonding_length_between_copies": {"Al–Al": 6}}, "known_errors": ["Against 9 binding energies of H, O and small molecules on Ru, Rh and Ir, derived from measurements, the mean absolute error was 0.33 eV (29% of the mean size) in rev-vdW-DF2, 0.49 (43%) in r²SCAN+rVV10, 0.33 (29%) in optB88-vdW and 0.29 (25%) in RPBE. In rev-vdW-DF2, all of them were too strong. RPBE's error is mostly that of NH₃ and two alkanes, which it binds too weakly or not at all. In rev-vdW-DF2, 7 differences between them of over 0.2 eV (0.61 on average) were 25% off, and 100% had the right sign. So rev-vdW-DF2 missed our pass mark (0.2 eV and 25%, with differences under 50% off and 85% right in sign). Trends between faces are barely tested. No measured case had a halogen, a precursor or a large ligand, or was on Mo or a compound.", "That check is of clean faces. Among spectators only two values were checked, water's binding among O on Ru and CO's barrier to burning among O on Rh (with 0.44 of a layer, against the measured 0.5), and the mean absolute error was 0.18 eV (20% of the mean size) in rev-vdW-DF2, 0.33 (37%) in r²SCAN+rVV10, 0.18 (21%) in optB88-vdW and 0.27 (30%) in RPBE. These are too few for a pass.", "A lower arrangement may exist. A fragment that is no step's reactant has seldom had such a start.", "Of 161 random states and tops on covered faces, a search twice as long from another seed found one lower by over 0.1 eV for 29 (18%), by 1.12 eV at most, and only a higher one for 25. It found one for 1 of the 2 that had none.", "In 14 random cases with no spin in the narrower cells, VASP's r²SCAN+rVV10 gave the saddles' heights over their two ends within 0.008 eV of this program's on average (1.0% of their mean size), and 0.04 eV at worst."], "search": "The learned potential PET-MAD relaxed 68 starts, and then 32 changes to the lowest. Some were set aside, as it bonded to a spectator (35 starts); a spectator broke up (4 starts). Another learned potential relaxed the lowest again. DFT relaxed 5 of the proposed structures.", "reaction": "Br(g) → Br*", "its_energy_eV": {"covered": {"rev-vdW-DF2": -3.28, "r²SCAN+rVV10": -3.21, "optB88-vdW": -3.36, "RPBE": -2.67, "range": "0.69 eV, 22% of their mean size (0.15 eV without RPBE)", "signs": "agree"}, "clean": {"rev-vdW-DF2": -3.22, "r²SCAN+rVV10": -3.28, "optB88-vdW": -3.23, "RPBE": -2.84}}, "rise_from_the_clean_face_eV": {"rev-vdW-DF2": -0.06, "r²SCAN+rVV10": 0.07, "optB88-vdW": -0.13, "RPBE": 0.16, "range": "0.29 eV, 276% of their mean size (0.20 eV without RPBE)", "signs": "differ"}, "in_rev-vdW-DF2": {"bonded": "Br to 2 Al", "bonded_on_the_clean_face": "Br to 2 Al", "bonds_to_the_slab_Å": {"Br1–Al(s)": [2.54, 2.64]}, "bader_charge_e": -0.78, "work_function_eV": {"the_layer_alone": 4.36, "with_it": 4.53}, "wavenumbers_cm-1": "45 66 135", "to_the_nearest_spectators_Å": ["Br1–H(l) 3.27", "Br1–H(l) 3.38", "Br1–H(l) 3.72"], "structure_Å": "Br1 0.00 0.00 2.05; Al(s) -1.46 -0.05 -0.16; Al(s) 1.33 -0.05 -0.12; H(l) -2.39 1.99 3.06; H(l) -0.12 2.95 3.69; H(l) 3.18 -1.64 3.07"}, "doubts": ["Some of these results are doubtful; see the notes after them."], "notes_on_the_results": {"doubts": ["In rev-vdW-DF2 1 of 5 starts of Br* didn't stay as they were. The lowest of those bonded to a spectator, or changed or pushed off one, 0.40 eV below the given state, which may be short-lived."]}, "run_times": ["a search for a fragment's layers with the learned potential PET-MAD (194 atoms): 8,854 s on 16 vCPUs (AMD EPYC).", "anneals by molecular dynamics, and relaxations with a learned potential, and not DFT (124 atoms): 138 s on one shared H100.", "relaxations with a learned potential, and not DFT, 2 runs (124 to 125 atoms): 2 to 3 s each on one shared H100.", "rev-vdW-DF2 relaxation of a slab in our DFT code, 10 runs (124 to 125 atoms): 160 to 592 s each on 16 vCPUs (AMD EPYC, Intel Xeon).", "rev-vdW-DF2 single point on a slab in our DFT code, with a search for lower electronic states, 5 runs (124 to 125 atoms): 39 to 645 s each on 16 vCPUs (AMD EPYC, Intel Xeon).", "a search for a fragment's poses with the learned potential PET-MAD (85 atoms): 47 s on 16 vCPUs (AMD EPYC).", "a search for a fragment's poses among spectators with the learned potential PET-MAD (125 atoms): 638 s on 16 vCPUs (AMD EPYC).", "r²SCAN+rVV10 single point on a slab in our DFT code, with a search for lower electronic states, 2 runs (124 to 125 atoms): 127 to 214 s each on 16 vCPUs (AMD EPYC, Intel Xeon).", "optB88-vdW single point on a slab in our DFT code, with a search for lower electronic states, 2 runs (124 to 125 atoms): 37 to 47 s each on 16 vCPUs (AMD EPYC).", "RPBE single point on a slab in our DFT code, with a search for lower electronic states, 2 runs (124 to 125 atoms): 37 to 57 s each on 16 vCPUs (AMD EPYC, Intel Xeon).", "rev-vdW-DF2 force constants of an adsorbate by finite differences in our DFT code (125 atoms): 86 s on 16 vCPUs (AMD EPYC)."]}